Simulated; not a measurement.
{"formula": "Zr2CrSi2", "space_group": "C2/m", "property": "magnetocrystalline anisotropy and orbital moments", "method": {"name": "r²SCAN with spin–orbit coupling, in the projected form, by second variation, summed by tetrahedra", "program": "dft", "known_error": "On 20 ferromagnetic metals in our tests, given their measured structures and orders, it had the measured easy direction for 16 and the anisotropy constant within a factor of two for 10, but another order can reverse its sign. r²SCAN has no unique form for spins that can tilt. On 60 random magnets with small cells, in the DFT code but with smearing, older PAW data and coarser k-meshes, the spin–orbit part in its multicollinear form, which we trust less, differed from the projected form's by a median of 21%, and had the other sign for 6. In the projected form, second variation came within 10% of self-consistent runs for 56 of the 58 of those that had both."}, "notes": ["In the calculated order, spins are opposed in all of the Cr–Cr pairs at 3.02 Å and in none at 3.91 Å. The real crystal's pattern can be another.", "The anisotropy is for 0 K, and includes the dipolar energy. We haven't tested the orbital moments against measurements.", "An element's sites are numbered as they come in the structure.", "The remaining notes are on the crystal's structure and ground state.", "r²SCAN puts the magnetic metals Cr, Fe and Co too low in energy beside many of their compounds, so one that has been made can seem unstable, most of all where that element is among its competing phases.", "r²SCAN can give a metal moments that are too large, or that the real one lacks, and can choose the wrong order."], "structure": {"cell": {"a": 10.302, "b": 3.913, "c": 9.598, "beta": 118.12}, "sites": [["Zr", "4i", 0.0104, 0, 0.1801], ["Zr", "4i", 0.1907, 0, 0.6067], ["Cr", "4i", 0.2791, 0, 0.1311], ["Si", "4i", 0.368, 0, 0.9344], ["Si", "4i", 0.4828, 0, 0.616]], "relaxed_in": "r²SCAN", "starting_structure": "a calculated one from the Alexandria database"}, "values": {"anisotropy_constant_MJ_per_m3": 0.22, "anisotropy_energy_meV_per_magnetic_atom": 0.12, "easy_axis": "b", "hard_axis": "[−0.62 0 1]", "direction_is_clear_of_the_k_point_error": true, "orbital_moments_μB": {"spins along b": {"Zr2": -0.003, "Cr": -0.019}, "spins along [1 0 0.93]": {"Zr2": -0.006, "Cr": -0.016}}}, "ground_state": {"method": "r²SCAN", "program": "dft", "energy_above_hull_meV_per_atom": 54, "magnetic_order": "antiferromagnetic"}, "notes_on_the_results": {"notes": ["Spin–orbit coupling is added to the collinear state by second variation. In r²SCAN the spin moments within atomic spheres are Zr1 ±0.04, Zr2 ±0.12, Cr ±2.56 μB.", "The easiest direction is b. Spins along [1 0 0.93] cost 0.117 meV per magnetic atom more, and along [−0.62 0 1], the hardest, 0.230. The barrier between the first two is K = 0.219 MJ/m³, to within about 0.049 from the k-points and how they are summed.", "In meV per magnetic atom, the energy along [1 0 0.93] less that along b is made of +0.088 from spin–orbit coupling in second variation with smearing, +0.016 from removing the smearing and +0.012 from the dipolar fields between the atoms (without a sample's shape). Half the change in each element's spin–orbit energy is Zr −0.006, Cr +0.093, Si +0.006. That splits what two elements cause together equally between them, and would add up to the first part if second order were exact.", "Orbital moments are means over a site's atoms, projected on orthogonalised (Löwdin) atomic orbitals, in second variation, and positive where parallel to the atom's spin.", "The dipolar part is summed over the spin density of the run without spin–orbit coupling. It leaves out each atom's field on itself, taking an atom to be all the points that lie nearest to it. With touching spheres as the atoms, it would be +0.013 meV per magnetic atom, in place of +0.012.", "In its projected form, r²SCAN sees the spin density only along the direction that is being tested, so a tilt of the spins away from that direction has no exchange field.", "The finest k-mesh has 1,920 points. The directions' energies are summed on it by tetrahedra, which have no smearing but converge more slowly with the k-mesh. The density, the spin and orbital moments and the elements' shares have a Gaussian smearing of 0.1 eV. The PAW data and the cutoff, of 528 eV, are the defaults of the DFT code."]}, "run_times": {"this_property": ["r²SCAN single point (10 atoms, 240 k-points, spin-polarised): 56 s on 4 vCPUs (Intel Xeon).", "NumPy and SciPy, dipolar sum over the spin density: 6 s on 4 vCPUs (Intel Xeon).", "r²SCAN single point with force-theorem magnetic anisotropy, continued from the converged state (10 atoms, 240 k-points, 1,920-point k-mesh for the non-self-consistent bands, spin-polarised): 7.0 min on 4 vCPUs (Intel Xeon).", "Together these used 32 vCPU-minutes."]}}